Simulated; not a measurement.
{"formula": "KCeCdBr6", "space_group": "P-31c", "property": "effective masses", "method": {"name": "r²SCAN+U without spin–orbit coupling or phonons, as the bare bands' conductivity masses, averaged over each edge's carriers at 300 K", "program": "The DFT code and BoltzTraP2 26.3.1"}, "notes": ["A carrier's mass is the harmonic mean over directions.", "The distance to the next band is the least at one k-point, among the states within 0.1 eV of the edge.", "A density-of-states mass is that of one band with both spins which would hold as many carriers.", "Spin–orbit coupling splits a degenerate valence top, and can make the holes' density-of-states mass lighter.", "The moments are held in their order, which a real crystal may have lost at 300 K. Another order, even of nearly the same energy, can halve or double a heavy mass.", "Values are capped at 50 mₑ. A heavier mass is only rough, and the interpolation's noise can make it far too light.", "These masses can depend strongly on the U, and with the same U two codes differed by a quarter in one of our tests. Real carriers in such a crystal may hop as small polarons, which are left out.", "The remaining notes are on the crystal's structure and ground state.", "In our tests on UO₂, CeO₂ and CeF₃, the gap in r²SCAN+U was about 1 to 3 eV too narrow (against the measured gaps in Chen and Kaltsoyannis, J. Phys. Chem. C 126, 11426, 2022; Lukens et al., Chemical Science, 2023; and Itoh et al., Journal of Luminescence, 2009).", "r²SCAN+U can choose the wrong magnetic order, or give one to a crystal that really has none."], "caution": "Some of these results are doubtful; see the notes after them.", "values": {"electron_mass_mₑ": "over 50", "electron_masses_by_direction_mₑ": {"in the ab plane": "over 50", "along c": "over 50"}, "electron_density_of_states_mass_mₑ": 28, "effective_density_of_conduction_states_at_300_K_per_cm3": 3.8e+21, "conduction_bottom_at": "M", "distance_to_the_next_conduction_band_of_its_spin_eV": 0.0, "distance_to_the_conduction_bottom_of_the_other_spin_eV": 0.57, "hole_mass_mₑ": "over 50", "hole_masses_by_direction_mₑ": {"in the ab plane": "over 50", "along c": "over 50"}, "hole_density_of_states_mass_mₑ": 23, "effective_density_of_valence_states_at_300_K_per_cm3": 2.9e+21, "valence_top_at": "M", "distance_to_the_next_valence_band_of_its_spin_eV": 0.0, "distance_to_the_valence_top_of_the_other_spin_eV": 1.36}, "structure": {"cell": {"a": 7.365, "c": 14.228}, "sites": [["K", "2b", 0, 0, 0], ["Ce", "2c", "1/3", "2/3", 0.25], ["Cd", "2d", "2/3", "1/3", 0.25], ["Br", "12i", 0.014, 0.372, 0.6348]], "relaxed_in": "r²SCAN+U (U = 1 eV on Ce)", "starting_structure": "a calculated one from the Alexandria database"}, "ground_state": {"method": "r²SCAN+U", "program": "dft", "energy_above_hull_meV_per_atom": 33, "magnetic_order": "ferromagnetic", "kind_of_order_is_decided_in_this_method": false}, "notes_on_the_results": {"notes": ["Electrons, whose edge lies at M: 240 mₑ in the ab plane and 800 along c, with a harmonic mean of 310. Their density-of-states mass, that of one band with both spins which would hold as many carriers as all their valleys do, is 28.4 mₑ. Two bands of one spin meet at the edge, to within 5 meV. The other spin's edge lies about 0.57 eV higher.", "Holes, whose edge lies at M: 9000 mₑ in the ab plane and 68000 along c, with a harmonic mean of 13000. Their density-of-states mass, that of one band with both spins which would hold as many carriers as all their valleys do, is 23.5 mₑ. Two bands of one spin meet at the edge, to within 5 meV. The other spin's edge lies about 1.36 eV lower.", "HSE06 puts the conduction bottom at Γ, so the electrons' masses may differ from these.", "HSE06 puts the valence top at Γ, so the holes' masses may differ from these.", "The gap of these bands, 2.13 eV, is well under HSE06's, 4.25, so their edges may be other states than the real ones, or have other shapes.", "The conduction band may be cerium's 4f, which r²SCAN misplaces.", "The interpolation failed our checks on a uniform k-mesh of 108 points, so these masses are from one of 256, with any finer points near the band edges.", "The remaining notes are on the crystal's structure and ground state.", "The magnetic order is undecided, since the lowest states are too close to rank with confidence. The spins lie 7.4 Å or more apart and hardly couple, so they would be paramagnetic at all but the lowest temperatures."], "on_the_method": {"known_error": "We have no test on magnets or on bands as narrow as its electrons' and holes', whose masses depend strongly on the functional and the U, and whose real carriers often hop as small polarons."}}, "run_times": {"this_property": ["r²SCAN+U single point with band energies, 10 runs (18 atoms, 75 k-points, spin-polarised): from 26 s (bands at 2 k-points) to 4.4 min (bands at 320 k-points) on 16 vCPUs, summing to 18 min.", "BoltzTraP2, band interpolation and Boltzmann transport, 2 runs (18 atoms, 8 bands): 3 s (17 irreducible k-points) and 4 s (35 irreducible k-points) on 4 vCPUs (Intel Xeon).", "Together these used 4.7 vCPU-hours."]}}